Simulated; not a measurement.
{"formula": "Mg2CoH5", "space_group": "P4/nmm", "property": "surface energy and band edges", "of": {"face": "(2 0 1)", "termination": "2 H (out of CoH4), with half a plane of Mg2H2 at 0.45 Å, CoH2 (out of CoH4) at 0.96 Å and 2 Mg at 1.49 Å beneath it as cut"}, "method": {"name": "r²SCAN on a slab, with HSE06 for the band edges that are marked so", "program": "dft", "known_error": "In our tests on ten faces, ionisation energies were on average 0.4 eV off in HSE06 and 0.8 in r²SCAN, and up to 1.1 and 1.7 too low (MgO), and seven faces' affinities 0.3 and 0.4 eV off on average, and up to 0.9 and 1.2; the surface energy is untested."}, "notes": ["The cut isn't flat, but goes round some atoms.", "The cut breaks 32.8 Mg–H (2.17 to 2.36 Å) bonds per nm², for the two new faces together.", "The slab is bare and stoichiometric. A learned potential (PET-OMat) chose its cut and starting positions, from which r²SCAN relaxed it, with its middle held. A reconstruction may have been missed."], "caution": "Some of these results are doubtful; see the notes after them.", "values": {"surface_energy_J_per_m2": 0.79, "ionisation_energy_eV": 3.58, "electron_affinity_eV": 3.19, "ionisation_energy_hse06_eV": 3.96, "electron_affinity_hse06_eV": 2.64, "gap_at_face_eV": 0.39, "tensile_surface_stress_averaged_over_directions_N_per_m": 0.4, "outer_atoms_move_out_from_slab_middle_A": {"H": -0.1}}, "structure": {"origin_choice": 2, "cell": {"a": 4.415, "c": 6.542}, "sites": [["Mg", "2a", 0.75, 0.25, 0], ["Mg", "2b", 0.75, 0.25, 0.5], ["Co", "2c", 0.25, 0.25, 0.2422], ["H", "2c", 0.25, 0.25, 0.0062], ["H", "8j", 0.0092, 0.0092, 0.2704]], "relaxed_in": "r²SCAN", "starting_structure": "a calculated one from the Materials Project", "slab": {"atoms": 128, "thickness_A": 16.7, "surface_cell": {"a": 4.42, "b": 13.81, "gamma": 90.0}}}, "ground_state": {"method": "r²SCAN", "program": "dft", "energy_above_hull_meV_per_atom": 0, "magnetic_order": "none"}, "notes_on_the_results": {"notes": ["The band edges in HSE06 rest on its gap for the crystal, of 1.32 eV. If this gap lies between the filled and the empty d levels of Co, HSE06 may overstate it, since in pyrite it sets such levels over 1 eV farther apart than GW does (Zhang and Jiang, 2021, Front. Chem. 9, 747972).", "Another cut of this face gives 0.78 J/m².", "The remaining notes are on the crystal's structure and ground state.", "In r²SCAN, a gap as narrow as this crystal's is often half the real one, or less."]}, "run_times": {"this_property": ["The learned potential PET-OMat, first guess at the structure, which DFT may not use (16 atoms): 11 s on 4 vCPUs (AMD EPYC).", "The learned potential PET-OMat, screening and relaxations of candidate slabs, 3 runs (at most 128 atoms): from 85 s (1 face) to 5.0 min (12 faces) on 16 vCPUs, summing to 8.7 min.", "r²SCAN relaxation in a fixed cell, 8 runs (cell with vacuum): from 16 s (48 atoms, 20 k-points, 5 steps) to 56 s (128 atoms, 10 k-points, 4 steps) on 16 vCPUs (AMD EPYC), summing to 4.5 min.", "r²SCAN single point, 11 runs (cell with vacuum): from 11 s (48 atoms, 12 k-points) to 47 s (128 atoms, 21 k-points) on 16 vCPUs (AMD EPYC), summing to 4.4 min.", "r²SCAN single point, 4 runs: from 10 s (16 atoms, 280 k-points) to 17 s (48 atoms, 12 k-points, cell with vacuum) on 4 vCPUs (AMD EPYC), summing to 56 s.", "r²SCAN single point with band energies, 4 runs (cell with vacuum): from 34 s (80 atoms, 28 k-points, bands at 26 k-points) to 2.0 min (128 atoms, 21 k-points, bands at 21 k-points) on 16 vCPUs (AMD EPYC), summing to 4.6 min.", "r²SCAN single point with band energies, 2 runs (16 atoms, bands at 1 k-point): 7 s (108 k-points) and 7 s (245 k-points) on 4 vCPUs (AMD EPYC).", "HSE06 single point with band energies (16 atoms, 108 k-points, bands at 1 k-point): 11 s on 16 vCPUs (AMD EPYC).", "HSE06 single point, 4 runs (cell with vacuum): from 38 s (48 atoms, 12 k-points) to 2.9 min (80 atoms, 8 k-points) on 16 vCPUs (AMD EPYC), summing to 7.2 min.", "Together these used 8.0 vCPU-hours.", "These runs were for 4 cuts of its faces together."]}}